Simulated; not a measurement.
{"formula": "Sr3MnSn2O9", "space_group": "P-3m1", "property": "electronic permittivity and Born charges", "method": {"name": "HSE06 perturbation theory, with the ions held, on the structure from r²SCAN+U (U = 1.7 eV on Mn), in its magnetic order and averaged over that order's domains", "program": "dft", "known_error": "In our tests of HSE06 on 15 magnetic insulators, beside four in which it gave no value or didn't finish, the electronic permittivity was typically 6% from the measured one, and no crystal's mean error was much over 10%, except in two compounds of Eu, whose values were 20 and 51% too high."}, "notes": ["The indices and the reflectance, at normal incidence, hold well below the gap and above the vibrations, and the polarisability is by Clausius and Mossotti's relation. A single permittivity is a mean over directions, and the single index and the reflectance follow from the mean electronic permittivity. The principal indices are listed lowest first, and the birefringence is their spread.", "Tensors have x along a and y in the plane of a and b, and a Born tensor is that of the atom at its site's listed position, with a row for each direction of the field. An element's sites are numbered in the structure's order.", "The values leave out spin–orbit coupling.", "The remaining notes are on the crystal's structure and ground state.", "In our tests on oxides, the gap in r²SCAN with a U missed measured ones by 0.5 eV on average, and was about as often too wide as too narrow.", "r²SCAN+U can choose the wrong magnetic order, or give one to a crystal that really has none."], "caution": "Some of these results are doubtful; see the notes after them.", "structure": {"cell": {"a": 5.617, "c": 6.883}, "sites": [["Sr", "1a", 0, 0, 0], ["Sr", "2d", "1/3", "2/3", 0.3381], ["Mn", "1b", 0, 0, 0.5], ["Sn", "2d", "1/3", "2/3", 0.8263], ["O", "3e", 0.5, 0, 0], ["O", "6i", 0.1606, 0.8394, 0.6588]], "relaxed_in": "r²SCAN+U (U = 1.7 eV on Mn)", "starting_structure": "a calculated one from the Alexandria database"}, "values": {"electronic_permittivity": 4.51, "refractive_index": 2.12, "principal_refractive_indices": [2.113, 2.13, 2.13], "birefringence": 0.017, "reflectance_below_the_gap": 0.13, "electronic_polarisability_Å3_per_formula_unit": 24.2, "electronic_permittivity_tensor": [[4.54, 0, 0], [0, 4.54, 0], [0, 0, 4.46]], "born_charges_e": [{"site": "Sr1", "mean": 2.59, "tensor": [[2.42, 0, 0], [0, 2.42, 0], [0, 0, 2.94]]}, {"site": "Sr2", "mean": 2.54, "tensor": [[2.63, 0, 0], [0, 2.63, 0], [0, 0, 2.35]]}, {"site": "Mn", "mean": 4.77, "tensor": [[5.03, 0, 0], [0, 5.03, 0], [0, 0, 4.26]]}, {"site": "Sn", "mean": 4.93, "tensor": [[4.87, 0, 0], [0, 4.87, 0], [0, 0, 5.05]]}, {"site": "O1", "mean": -2.38, "tensor": [[-1.95, 0, 0], [0, -2.59, -0.51], [0, -0.81, -2.61]]}, {"site": "O2", "mean": -2.53, "tensor": [[-3.11, 0.88, -1.18], [0.88, -2.1, 0.68], [-1.01, 0.58, -2.36]]}]}, "ground_state": {"method": "r²SCAN+U", "program": "dft", "energy_above_hull_meV_per_atom": 42, "magnetic_order": "antiferromagnetic"}, "notes_on_the_results": {"notes": ["The structure's stability wasn't tested in HSE06. In r²SCAN+U a vibration at Γ is imaginary, at 57i cm⁻¹."]}, "run_times": {"this_property": ["HSE06 single point (30 atoms, 18 k-points, spin-polarised): 36 s on 16 vCPUs (AMD EPYC).", "HSE06 DFPT permittivity and Born charges with their ground state (30 atoms, 18 k-points, further k-points of its own for the field's response, spin-polarised): 18 min on 32 vCPUs (Intel Xeon).", "Together these used 9.6 vCPU-hours."]}}